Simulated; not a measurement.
{"formula": "C17H15N2O2", "space_group": "Cc", "property": "magnetic ground state among collinear orders", "method": {"name": "r²SCAN+rVV10", "program": "dft", "known_error": "On insulators without a U in our tests, it told rightly whether a magnet has a net moment or is an antiferromagnet in 124 of 135, missed measured ordered moments by 0.4 μB on average, and gave an order to 9 of 22 that really have none. Its competing phases and elements may have used any of our builds. Put on one zero, their energies agreed within 0.13 meV per atom in nine of ten, but about one magnetic run in fifty ended in another state."}, "notes": ["The moments are spins alone, and a site's is that within a sphere whose radius is about 0.4 of its atom's shortest bond.", "A label such as C12 counts that element's sites, in the structure's order."], "caution": "Some of these results are doubtful; see the notes after them.", "structure": {"cell": {"a": 29.667, "b": 7.016, "c": 6.094, "beta": 90.49}, "sites": [["C", "4a", 0, 0.1505, 0], ["C", "4a", 0.0294, 0.3355, 0.2648], ["C", "4a", 0.0447, 0.176, 0.9528], ["C", "4a", 0.0633, 0.294, 0.12], ["C", "4a", 0.1403, 0.1706, 0.5625], ["C", "4a", 0.1941, 0.2541, 0.8371], ["C", "4a", 0.2027, 0.3405, 0.0402], ["C", "4a", 0.2292, 0.1669, 0.7234], ["C", "4a", 0.2456, 0.3384, 0.1301], ["C", "4a", 0.2724, 0.1678, 0.8121], ["C", "4a", 0.2809, 0.2532, 0.0152], ["C", "4a", 0.3646, 0.2424, 1.0023], ["C", "4a", 0.3685, 0.3158, 0.7901], ["C", "4a", 0.403, 0.1737, 0.111], ["C", "4a", 0.4099, 0.318, 0.688], ["C", "4a", 0.4445, 0.1774, 1.009], ["C", "4a", 0.4483, 0.2485, 0.7954], ["H", "4a", 0.0299, 0.4229, 0.41], ["H", "4a", 0.0616, 0.115, 0.8136], ["H", "4a", 0.0974, 0.3462, 0.1305], ["H", "4a", 0.1051, 0.2016, 0.5274], ["H", "4a", 0.1451, 0.0165, 0.5777], ["H", "4a", 0.1613, 0.2244, 0.4292], ["H", "4a", 0.1753, 0.4113, 0.1237], ["H", "4a", 0.2236, 0.0981, 0.5666], ["H", "4a", 0.2525, 0.4024, 0.2884], ["H", "4a", 0.2992, 0.0985, 0.7234], ["H", "4a", 0.3396, 0.3734, 0.7037], ["H", "4a", 0.3998, 0.1188, 0.276], ["H", "4a", 0.4115, 0.3744, 0.5231], ["H", "4a", 0.4739, 0.127, 0.0978], ["H", "4a", 0.4744, 0.4297, 0.4149], ["O", "4a", 0.1509, 0.2645, 0.7639], ["O", "4a", 0.3254, 0.2475, 0.3288], ["N", "4a", 0.3238, 0.2468, 0.118], ["N", "4a", 0.4905, 0.2526, 0.6913]], "relaxed_in": "r²SCAN+rVV10", "starting_structure": "a measured one from the Crystallography Open Database"}, "values": {"magnetic_order": "ferromagnetic", "kind_of_order_is_decided_in_this_method": false, "net_moment_μB_per_formula_unit": 1.0, "magnetisation_T": 0.037, "site_moments_μB": {"C12": -0.03, "C17": 0.04, "O2": 0.22, "N1": 0.17}, "list_of_orders": [{"order": "spins opposed in none of the N1–O2 pairs at 3.89 Å, all at 3.96 Å and half at 14.87 Å", "energy_meV_per_magnetic_atom": -0.2}, {"order": "spins opposed in all of the N1–O2 pairs at 3.89 Å, all at 3.96 Å and none at 14.87 Å", "energy_meV_per_magnetic_atom": -0.1}, {"order": "spins opposed in all of the N1–O2 pairs at 3.89 Å, all at 3.96 Å and all at 14.87 Å", "energy_meV_per_magnetic_atom": -0.1}, {"order": "spins opposed in all of the N1–O2 pairs at 3.89 Å, none at 3.96 Å and half at 14.87 Å", "energy_meV_per_magnetic_atom": -0.1}, {"order": "parallel spins", "energy_meV_per_magnetic_atom": 0}]}, "ground_state": {"method": "r²SCAN+rVV10", "program": "dft", "energy_above_hull_meV_per_atom": 271}, "notes_on_the_results": {"notes": ["By their coarse meshes of k-points, the list's energies can be several meV off.", "Its volume ends 7% smaller than in the measured structure from which it began. The calculation leaves out thermal and zero-point expansion.", "The magnetic order is undecided, since the lowest states are too close to rank with confidence. One of them has opposed spins and no net moment, and the values are for another.", "No state is clearly lower than this one, of those found from ten collinear starts. The list's distances and energies, per magnetic atom, are from rougher runs with fewer k-points, on the structure relaxed from parallel spins. With the two compared states relaxed and with the full k-points, the lowest of them lies 0.1 meV per magnetic atom below this state, which is too little to count. The gap depends on the order: in r²SCAN+rVV10 and on the same k-points, another state, with opposed spins and no net moment, has a gap that is 0.07 eV wider. The list leaves out further states, from 0.0 up. The atoms that count as magnetic here are half of the O and half of the N.", "Where a spin is spread over several atoms, as here, the gap in r²SCAN+rVV10 was typically about half of HSE06's in our tests."]}}